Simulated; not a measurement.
{"formula": "NiPt2", "space_group": "Pnma", "property": "magnetic moments under pressure", "method": {"name": "r²SCAN, from cells of slightly less and more volume with the shape and atoms relaxed, at 0 K", "program": "dft", "known_error": "In our tests of r²SCAN on three strongly magnetic metals, the net moment's fall with pressure was within 12% of the measured one in two of them, but three times too small in YFe₂, and in 29 crystals whose d ln m/d ln V was 1 or more, another meta-GGA found no magnetic order in half, and typically differed by a factor of two in the rest."}, "notes": ["The values leave out spin–orbit coupling.", "The remaining notes are on the crystal's structure and ground state.", "r²SCAN can give a metal moments that are too large, or that the real one lacks, and can choose the wrong order."], "caution": "Some of these results are doubtful; see the notes after them.", "structure": {"cell": {"a": 5.41, "b": 3.86, "c": 8.048}, "sites": [["Ni", "4c", 0.1316, 0.25, 0.0867], ["Pt", "4c", 0.1084, 0.25, 0.7624], ["Pt", "4c", 0.1338, 0.25, 0.4187]], "relaxed_in": "r²SCAN", "starting_structure": "a calculated one from the Alexandria database"}, "values": {"log_moment_slope_with_log_volume": 0.52, "hydrostatic_bulk_modulus_GPa": 223}, "ground_state": {"method": "r²SCAN", "program": "dft", "energy_above_hull_meV_per_atom": 23, "magnetic_order": "ferromagnetic"}, "notes_on_the_results": {"notes": ["With 2% less and more volume (steps of 0.02 in ln V), and the shape and atoms relaxed, in the same magnetic order, the pressure changes by +4.66 and −4.26 GPa, which is a bulk modulus of 223 GPa. Each 1% of volume changes a by 0.38%, b by 0.30% and c by 0.32%.", "The integral of the spin density's size, which is 0.61 μB per atom, changes by −1.05% when squeezed and by +1.01% when stretched, so d ln m/d ln V is 0.52. The net moment changes by −0.018 and +0.017 μB per formula unit.", "Its elastic constants didn't settle whether the structure is mechanically stable, and these results are for it with its symmetry kept.", "The remaining notes are on the crystal's structure and ground state.", "The crystal lies 23 meV per atom above another structure of this formula, one from Alexandria in space group I4/mmm."]}, "run_times": {"this_property": ["r²SCAN relaxation in a fixed cell, 8 runs (12 atoms, 528 k-points, spin-polarised): from 34 s (3 steps) to 97 s (4 steps) on 16 vCPUs, summing to 8.5 min."]}}